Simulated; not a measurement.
{"formula": "AgBiW2O8", "space_group": "C2/m", "property": "Seebeck coefficient against doping and temperature", "of": {"carriers": "holes"}, "method": {"name": "Boltzmann equation at a constant relaxation time, on r²SCAN's bands with spin–orbit coupling", "program": "The DFT code and BoltzTraP2 26.3.1", "known_error": "In our only tests with gaps over 1 eV in r²SCAN, on three oxides and TiCoSb, whose gaps reach 2.2 eV, it fell short of all 14 measured coefficients, typically by a third."}, "notes": ["BoltzTraP2 interpolated the bands from 124 k-points that symmetry leaves distinct, and misses further points near the edges by about 1 meV.", "Each mass is that of one parabolic band with as many holes and the same conductivity or Seebeck coefficient.", "The values without an axis are for grains of all orientations side by side. In so low a symmetry the axes are the conductivity's principal ones, which are found anew at each doping and temperature.", "While one sign of carrier conducts, the coefficient depends on how the relaxation time changes with energy, and not on its length. The second set of values has scattering in proportion to the density of states, which in doped crystals missed measurements by more, nearly always falling short, and sometimes had the wrong sign.", "Doping only moves the Fermi level in the static crystal's bands, which is crude at 10²¹ per cm³. Phonon drag and polarons are left out, and whether the crystal can be so doped or so heated isn't calculated.", "The remaining notes are on the crystal's structure and ground state.", "r²SCAN puts Cu's and Ag's filled d levels too high, so such a compound's gap is typically 0.8 to 1.5 eV too narrow, and can close.", "With spin–orbit coupling a gap in r²SCAN is usually too narrow, so it needn't be nearer the real one than the gap without."], "caution": "Some of these results are doubtful; see the notes after them.", "values": {"net_doping_per_cm3": [1e+18, 1e+19, 1e+20, 1e+21], "seebeck_coefficient_microvolt_per_K": {"300 K": [717, 518, 321, 126], "600 K": [772, 574, 376, 177], "900 K": [802, 604, 406, 207]}, "seebeck_coefficient_with_scattering_by_density_of_states_microvolt_per_K": {"300 K": [668, 470, 275, 97], "600 K": [757, 559, 362, 172], "900 K": [802, 604, 406, 211]}, "seebeck_coefficient_by_axis_microvolt_per_K": {"best conducting": {"300 K": [718, 519, 322, 133], "600 K": [783, 584, 386, 189], "900 K": [813, 615, 416, 218]}, "second": {"300 K": [718, 519, 321, 122], "600 K": [763, 565, 366, 165], "900 K": [788, 589, 390, 189]}, "third": {"300 K": [714, 515, 316, 114], "600 K": [761, 562, 364, 164], "900 K": [797, 598, 400, 202]}}, "conductivity_over_relaxation_time_1e18_per_ohm_m_s": {"300 K": [0.005, 0.05, 0.49, 4.0], "600 K": [0.0031, 0.031, 0.3, 2.7], "900 K": [0.0023, 0.023, 0.23, 2.1]}, "conductivity_over_relaxation_time_by_axis_1e18_per_ohm_m_s": {"best conducting": {"300 K": [0.007, 0.07, 0.68, 5.6], "600 K": [0.0045, 0.045, 0.45, 4.0], "900 K": [0.0035, 0.035, 0.35, 3.3]}, "second": {"300 K": [0.0049, 0.049, 0.48, 4.0], "600 K": [0.0029, 0.029, 0.29, 2.5], "900 K": [0.0021, 0.021, 0.2, 1.8]}, "third": {"300 K": [0.0031, 0.03, 0.3, 2.4], "600 K": [0.0018, 0.017, 0.17, 1.5], "900 K": [0.0012, 0.012, 0.12, 1.1]}}, "fermi_level_below_the_valence_band_top_eV": {"300 K": [-0.16, -0.1, -0.04, 0.03], "600 K": [-0.38, -0.26, -0.14, -0.01], "900 K": [-0.61, -0.43, -0.25, -0.06]}, "conductivity_mass_in_electron_masses": {"300 K": [5.7, 5.7, 5.8, 7.0], "600 K": [9.2, 9.2, 9.3, 11], "900 K": [12, 12, 12, 14]}, "seebeck_mass_in_electron_masses": {"300 K": [5.6, 5.6, 5.6, 4.8], "600 K": [4.3, 4.3, 4.3, 3.9], "900 K": [3.6, 3.6, 3.6, 3.4]}, "highest_power_factor_over_relaxation_time_1e10_W_per_m_K2_s": {"300 K": 7.6, "600 K": 8.5, "900 K": 8.8}, "doping_at_that_power_factor_per_cm3": {"300 K": 5e+20, "600 K": 8e+20, "900 K": 1e+21}, "seebeck_coefficient_at_that_power_factor_microvolt_per_K": {"300 K": 187, "600 K": 194, "900 K": 207}, "gap_of_these_bands_eV": 2.42}, "structure": {"cell": {"a": 10.181, "b": 11.058, "c": 7.271, "beta": 128.21}, "sites": [["Ag", "4i", 0.1973, 0, 0.5128], ["Bi", "4g", 0, 0.2147, 0], ["W", "4h", 0, 0.3412, 0.5], ["W", "4i", 0.2838, 0, 0.0199], ["O", "4i", 0.0596, 0, 0.8402], ["O", "4i", 0.4798, 0, 0.66], ["O", "8j", 0.0547, 0.2437, 0.3631], ["O", "8j", 0.1732, 0.3752, 0.0956], ["O", "8j", 0.2231, 0.3789, 0.7644]], "relaxed_in": "r²SCAN", "starting_structure": "a calculated one from the Materials Project"}, "ground_state": {"method": "r²SCAN", "program": "dft", "energy_above_hull_meV_per_atom": 0, "magnetic_order": "none"}, "notes_on_the_results": {"notes": ["The holes are so heavy that they may hop rather than move in bands, which the calculation assumes.", "The bands have a gap of 2.42 eV, against a gap of 2.92 eV without spin–orbit coupling.", "Within 0.3 eV of their top, the valence bands have maxima at a point near k = (0.6, 0, −0.5) (2 valleys), at the zone-boundary point k = (0.5, 0.5, −0.5) (2 valleys, 0.11 eV lower) and at the zone-boundary point k = (0, 1, 0) (one valley, 0.28 eV lower). Here k is in the reciprocal axes of the conventional cell. Valleys with a barrier of under 15 meV between them count as one.", "The highest power factor is sought among the dopings of 10¹⁷ to 10²¹ per cm³ that give the coefficient the carriers' own sign, and leave the Fermi level within 0.5 eV of the gap. At 900 K it is still rising at one of those limits."]}, "run_times": {"this_property": ["r²SCAN+SOC single point with band energies, 2 runs (24 atoms, 32 k-points): 35 s (bands at 39 k-points) and 77 s (bands at 121 k-points) on 16 vCPUs (AMD EPYC).", "BoltzTraP2, band interpolation and Boltzmann transport (24 atoms, 17 bands, 124 irreducible k-points): 4 s on 4 vCPUs (AMD EPYC).", "BoltzTraP2, band interpolation and search for valleys (24 atoms, 17 bands, 124 irreducible k-points): 2 s on 4 vCPUs (AMD EPYC).", "Together these used 30 vCPU-minutes."]}}